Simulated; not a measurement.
{"formula": "Ga2BiAs", "space_group": "R3m", "property": "orbital make-up of the electronic states", "method": {"name": "r²SCAN+rVV10, with Löwdin's projections of the states", "program": "our DFT code", "known_error": "In our tests on 61 crystals, our DFT code and VASP agreed within 0.05 eV on a centre and 1 point on a share nine times in ten, but another choice of orbitals often changes a share by 10 to 60% of itself, and typically moves a centre by 0.1 eV, or by 0.3 for an early metal's d and 0.7 for a metal's p."}, "notes": ["Our DFT code projects the states on free atoms' orbitals, made orthogonal by Löwdin's method, and our own script averages over energy, so counts and shares are approximate.", "A shell's centre is the mean energy of the middle 80% of its filled states, over all its element's atoms, and its marks are the means around their 10% and 90% points. Its count includes its share of the bonds, so a formally empty shell has one too.", "Energies are from the Fermi level, and states are counted down to −17 eV. A shell may have gaps between its marks, so its centre is a mean and needn't be a level. Weight in a distant band can pull a mark far out, and the centre too.", "Densities of states are of both spins, and are converged to about 5%, except beside narrow peaks and in dips. Those at the Fermi level are averaged over about 0.1 eV, so beside a steep edge they take in its tail.", "The rest of the states lies in shells that aren't named, such as most elements' outer s, or in no orbital, as between the atoms.", "These states are calculated without spin–orbit coupling, which would split Bi 6p."], "caution": "The crystal's structure or ground state is in some doubt; see the notes after the results.", "values": {"filled_shells": {"Ga 4s": {"electrons_per_atom": 1.1, "centre_eV": -7.15, "lower_mark_eV": -12.2, "upper_mark_eV": -4.0}, "Ga 4p": {"electrons_per_atom": 1.9, "centre_eV": null, "lower_mark_eV": null, "upper_mark_eV": -1.5}, "Bi 6s": {"electrons_per_atom": 1.5, "centre_eV": -11.36, "lower_mark_eV": -12.6, "upper_mark_eV": -7.2}, "Bi 6p": {"electrons_per_atom": 3.3, "centre_eV": -3.06, "lower_mark_eV": -6.8, "upper_mark_eV": -1.0}, "As 4s": {"electrons_per_atom": 1.5, "centre_eV": -11.72, "lower_mark_eV": -13.0, "upper_mark_eV": -7.5}, "As 4p": {"electrons_per_atom": 3.5, "centre_eV": -3.83, "lower_mark_eV": -7.0, "upper_mark_eV": -1.8}}, "states_at_the_fermi_level_per_eV_per_atom": 0.065, "mean_states_per_eV_per_atom_in_ranges_from_the_fermi_level": {"−1.5 to 0 eV": 0.21, "−0.3 to 0 eV": 0.07, "0 to 0.3 eV": 0.056, "0 to 1.5 eV": 0.26}, "shares_at_the_fermi_level_percent": {"Bi 6p": 40, "Ga 4p": 23, "Ga 4s": 14, "As 4p": 14, "As 4s": 6, "the rest": 2}, "states_at_the_fermi_level_per_eV_per_atom_of_its_element": {"Ga 4s": 0.018, "Ga 4p": 0.031, "Bi 6s": 0.001, "Bi 6p": 0.1, "As 4s": 0.016, "As 4p": 0.037}}, "structure": {"cell": {"a": 4.228, "c": 20.827}, "sites": [["Ga", "3a", 0, 0, 0], ["Ga", "3a", 0, 0, 0.4856], ["Bi", "3a", 0, 0, 0.6167], ["As", "3a", 0, 0, 0.1174]], "relaxed_in": "r²SCAN+rVV10", "starting_structure": "a calculated one from the Materials Project"}, "ground_state": {"method": "r²SCAN+rVV10", "program": "our DFT code", "energy_above_hull_meV_per_atom": 79, "magnetic_order": "none"}, "notes_on_the_results": {"notes": ["Part of Ga 4p lies far down, among the s bands, which pull its lower mark down to −11.8 eV, and can pull its centre too, which comes out at −4.51 eV, so neither is given as a value.", "Within 1.5 eV of the Fermi level the density of states, per eV and atom and averaged over about 0.1 eV, is highest (0.60) at the upper end of that range. Within 1.5 eV of the Fermi level it is lowest (0.049) at +0.05 eV.", "The remaining notes are on the crystal's structure and ground state.", "Another structure of this formula, one from the Materials Project in space group P-4m2, lies 11 meV per atom below the crystal."]}, "run_times": {"this_property": ["Our DFT code, r²SCAN+rVV10 single point with density of states (4 atoms, 10×10×10 k-mesh, 18×18×18 k-mesh for the density of states): 29 s on 16 vCPUs (AMD EPYC)."]}}